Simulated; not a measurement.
{"material": "amorphous SiO₂/largely crystalline HfO₂ with an oxide layer of 50% Al and 50% Po", "family": "dipole layers between amorphous silica and largely crystalline hafnia", "design": {"dopant": "Al", "codopant": "Po", "share": 50}, "added_cations_1e14_per_cm2": {"Al": 3.63, "Po": 3.63}, "method": "Learned potentials made this structure. NEP89 quenched the two films, and PET-MAD relaxed them, and then, with every mass set to 25 u, melted the middle of the stack at 5000 K, held it at 3200 K for 4.5 ps, cooled it to 1400 K in 9 ps and then to 100 K, and relaxed it. r²SCAN at 500 eV (PAW, Γ point, dipole correction) then relaxed it for up to 12 steps, towards 0.12 eV/Å. Atoms tagged 0 stayed where the potentials put them, and those tagged 2 moved as one body. The undoped stacks' and crystalline oxides' values were calculated beforehand in the DFT code, with the same PAW files. A threshold shift is the vacuum step of a blank, which is the same stack with a layer of HfO₂, less this stack's.", "check_against_measurements": "This method missed its check: for six elements, differences between mean shifts were 0.32 V off, where 0.25 was allowed and predicting no change gives 0.44. That supports a large change's direction, and not its size. The other quantities are unchecked. Measured with Al alone, in other stacks: +40 mV for each 10¹⁴/cm² (Suarez-Segovia et al., IEEE Electron Device Letters), and +0.12 V for 0.56 nm of its oxide (Zheng et al., IEEE Transactions on Electron Devices, 2022). No measured shift was compared for Po.", "limits": "There is no silicon channel, gate metal or fixed charge, and the layer was put at the interface by hand. The potentials have no explicit long-range electrostatics. PET-MAD's energies favour large dipoles more than r²SCAN's do, so it probably exaggerates differences between layers. The slab's free faces can set its gap. The melt's height is fixed by an assumed volume for each oxide, which the added thickness mostly repeats.", "note": "This is one small glass. Its step scatters from glass to glass by 0.6 to 1.2 V, depending on the layer, so only the mean of many is a prediction. A state's shares are as the DFT code divides it among the atoms, and another division would give other shares.", "zero_of_the_shifts": "The blank only adds HfO₂ to HfO₂, which should shift nothing, yet its vacuum step lies 0.26 ± 0.05 V from that of the stack with no layer, for an unknown cause. So the zero of these shifts is unsure by about that much, and those from the blank were mostly more negative than the measured ones.", "threshold_shift_of_all_cells_V": {"mean": -0.625, "standard_error": 0.078, "cells": 123, "mean_from_the_stack_with_no_layer": -0.358}, "r2SCAN": {"vacuum_step_hafnia_less_silica_eV": -1.679, "slab_gap_eV": 3.315, "highest_filled_state_shares": {"O": 0.95, "Si": 0.0, "Hf": 0.05, "Po": 0.0, "Al": 0.0}, "lowest_empty_state_shares": {"O": 0.44, "Si": 0.02, "Hf": 0.02, "Po": 0.5, "Al": 0.01}, "threshold_shift_V": 0.185, "largest_force_left_eV_per_angstrom": 0.072, "dopants": {"Al": {"effective_coordination_number": 3.93, "oxygen_bond_angstrom": 1.768, "share_of_its_oxygens_on_Si": 0.5, "share_of_its_oxygens_on_Hf": 0.5}, "Po": {"effective_coordination_number": 3.46, "oxygen_bond_angstrom": 2.064, "share_of_its_oxygens_on_Si": 0.36, "share_of_its_oxygens_on_Hf": 0.5}}, "Si_O_Si_bridges": 39, "oxygens_on_one_Si": 18, "O_O_bonds": 0}, "HSE06_on_that_structure": {"vacuum_step_hafnia_less_silica_eV": -1.768, "slab_gap_eV": 4.283}, "structure_from_the_learned_potentials": {"cell_angstrom": [10.5, 10.5, 29.0], "elements": "O Si Si O O Si Si O O Si O O Si O O O O O Si O O O O O O O O O Si O O Si O O O Si Si O O O Si O O O Si O O Si O O Si Si Si O Si O O O O Si O O Si Si Si O Si Si O O O O Hf Hf O Hf Hf O O O Hf Hf O O O O O O O O O O Hf O O O Hf Hf Hf O O O O O O Hf O Hf O O O O O O O O O Hf Hf Hf O O O Hf O O O Hf O O Hf Hf Hf O O Hf O O Hf O O Hf O Hf Po O Po O O O Al O O O O Po O Al Al O O Po O O Al O", "tags": "1000101111101001001100001010101011101111000010000101110001101010001001101211121122121222121222211212211122211212112222212111111212112122221111221111111111111111111111", "positions_angstrom": [[10.148, 0.11, 9.887], [2.773, 7.508, 6.064], [5.548, 6.995, 6.868], [3.584, 1.217, 7.809], [2.375, 2.445, 10.017], [3.217, 6.475, 8.574], [10.13, 4.952, 10.583], [3.154, 3.402, 12.41], [5.141, 10.045, 12.65], [3.656, 10.182, 11.974], [7.64, 2.627, 9.195], [2.497, 7.604, 7.663], [1.901, 3.149, 11.405], [8.548, 8.969, 5.906], [0.393, 4.509, 6.642], [5.879, 1.217, 14.515], [6.854, 7.806, 7.38], [10.115, 5.268, 9.006], [3.66, 1.579, 9.454], [9.956, 5.957, 14.177], [9.142, 8.653, 8.476], [6.147, 5.694, 6.106], [2.276, 0.732, 5.676], [8.913, 0.657, 7.443], [7.992, 6.968, 19.619], [10.33, 0.14, 5.299], [8.756, 1.11, 11.983], [8.212, 4.478, 7.35], [8.8, 0.004, 10.833], [4.796, 1.503, 5.526], [9.191, 3.858, 11.259], [2.027, 4.667, 6.596], [2.836, 6.676, 10.128], [0.786, 2.235, 12.293], [3.714, 0.32, 10.467], [0.05, 9.358, 8.897], [6.185, 3.369, 9.38], [2.652, 0.394, 13.039], [5.155, 3.424, 17.722], [6.956, 6.115, 15.269], [6.69, 4.342, 6.807], [7.545, 0.778, 5.183], [4.416, 7.71, 5.912], [2.776, 3.269, 6.186], [5.79, 10.172, 14.13], [5.593, 3.934, 7.949], [2.401, 5.958, 5.628], [9.656, 5.201, 7.458], [9.346, 6.672, 6.847], [3.189, 8.693, 11.611], [8.824, 0.057, 5.911], [3.782, 4.576, 13.381], [2.02, 7.838, 10.938], [1.023, 8.473, 9.833], [1.202, 10.078, 6.004], [2.55, 5.073, 8.084], [4.798, 6.534, 8.228], [9.615, 6.436, 10.983], [1.144, 4.53, 11.036], [6.364, 1.635, 5.94], [8.692, 9.0, 11.389], [6.475, 1.238, 7.522], [6.367, 4.967, 11.994], [3.366, 1.736, 6.293], [7.773, 1.135, 8.505], [0.888, 9.844, 7.594], [6.648, 6.08, 19.297], [8.456, 7.984, 7.172], [6.737, 3.186, 5.695], [5.008, 2.389, 9.853], [7.583, 0.143, 9.749], [1.851, 8.677, 5.41], [4.477, 3.243, 19.594], [4.595, 2.152, 23.392], [7.5, 6.002, 12.544], [8.398, 2.948, 19.81], [1.062, 8.471, 19.398], [2.844, 1.004, 23.816], [3.283, 1.264, 16.394], [5.437, 7.112, 19.334], [2.842, 10.069, 22.288], [6.347, 10.068, 22.286], [2.572, 5.407, 14.003], [4.595, 3.405, 21.81], [6.369, 9.656, 20.179], [6.347, 8.695, 23.756], [9.845, 8.694, 23.768], [8.106, 8.657, 21.805], [9.716, 8.081, 18.29], [2.842, 6.256, 23.817], [7.799, 10.129, 17.896], [4.595, 0.68, 22.001], [9.842, 4.814, 22.292], [8.094, 5.933, 21.997], [6.346, 1.003, 23.815], [0.008, 10.331, 14.161], [8.247, 9.006, 19.546], [4.594, 7.402, 23.388], [1.11, 5.433, 15.338], [1.086, 8.656, 21.805], [8.097, 3.407, 21.808], [7.32, 9.508, 14.201], [10.011, 9.777, 20.182], [4.721, 10.033, 18.033], [1.094, 0.684, 21.999], [2.841, 4.816, 22.295], [4.593, 5.93, 22.002], [1.159, 1.131, 19.362], [0.868, 6.379, 19.117], [6.346, 3.444, 23.763], [2.888, 2.094, 19.37], [8.097, 0.683, 21.996], [0.605, 2.118, 17.578], [1.483, 6.829, 16.529], [1.093, 3.405, 21.812], [2.84, 8.696, 23.756], [6.344, 6.255, 23.815], [8.097, 2.15, 23.39], [6.344, 4.817, 22.292], [5.807, 4.988, 16.441], [4.596, 8.655, 21.805], [6.347, 4.72, 20.164], [2.946, 7.85, 18.734], [4.516, 8.844, 19.699], [4.87, 9.431, 15.248], [9.932, 1.863, 20.048], [9.388, 4.678, 19.837], [8.096, 7.402, 23.388], [4.864, 5.387, 12.46], [9.84, 3.442, 23.766], [8.148, 5.005, 14.235], [9.632, 2.748, 16.134], [1.091, 7.403, 23.389], [1.061, 2.269, 15.082], [9.841, 6.251, 23.817], [9.845, 10.064, 22.29], [9.844, 0.999, 23.817], [1.092, 5.931, 22.001], [2.712, 5.894, 18.057], [9.828, 4.767, 16.603], [2.691, 9.882, 20.234], [9.542, 6.018, 18.348], [2.844, 3.445, 23.768], [1.094, 2.15, 23.394], [9.597, 7.596, 12.57], [9.341, 3.218, 14.094], [6.603, 1.331, 17.564], [7.176, 3.534, 15.536], [1.293, 10.028, 18.093], [4.672, 3.911, 14.62], [9.476, 2.611, 12.415], [8.301, 2.59, 17.786], [7.201, 5.512, 17.869], [6.377, 4.592, 10.427], [8.496, 1.094, 15.747], [3.313, 9.769, 16.594], [1.124, 7.522, 12.274], [2.042, 2.483, 16.568], [1.21, 1.117, 13.698], [3.307, 4.843, 19.739], [4.302, 6.107, 16.925], [8.981, 9.728, 15.407], [6.823, 3.665, 12.922], [6.448, 1.962, 19.549], [6.087, 2.866, 14.311], [2.154, 4.24, 16.741]]}, "structure_after_r2SCAN": {"cell_angstrom": [10.5, 10.5, 29.0], "elements": "O Si Si O O Si Si O O Si O O Si O O O O O Si O O O O O O O O O Si O O Si O O O Si Si O O O Si O O O Si O O Si O O Si Si Si O Si O O O O Si O O Si Si Si O Si Si O O O O Hf Hf O Hf Hf O O O Hf Hf O O O O O O O O O O Hf O O O Hf Hf Hf O O O O O O Hf O Hf O O O O O O O O O Hf Hf Hf O O O Hf O O O Hf O O Hf Hf Hf O O Hf O O Hf O O Hf O Hf Po O Po O O O Al O O O O Po O Al Al O O Po O O Al O", "tags": "1000101111101001001100001010101011101111000010000101110001101010001001101211121122121222121222211212211122211212112222212111111212112122221111221111111111111111111111", "positions_angstrom": [[10.134, 0.117, 9.874], [2.773, 7.508, 6.064], [5.548, 6.995, 6.868], [3.584, 1.217, 7.809], [2.362, 2.399, 9.931], [3.217, 6.475, 8.574], [10.17, 4.941, 10.573], [3.17, 3.234, 12.324], [5.233, 10.056, 12.515], [3.73, 10.115, 11.876], [7.648, 2.616, 9.198], [2.497, 7.604, 7.663], [1.894, 3.043, 11.338], [8.548, 8.969, 5.906], [0.393, 4.509, 6.642], [5.948, 1.063, 14.5], [6.854, 7.806, 7.38], [10.115, 5.268, 9.006], [3.679, 1.567, 9.421], [9.942, 5.956, 14.097], [9.142, 8.653, 8.476], [6.147, 5.694, 6.106], [2.276, 0.732, 5.676], [8.913, 0.657, 7.443], [8.014, 6.731, 19.392], [10.33, 0.14, 5.299], [8.733, 1.062, 11.968], [8.212, 4.478, 7.35], [8.782, -0.04, 10.807], [4.796, 1.503, 5.526], [9.202, 3.846, 11.21], [2.027, 4.667, 6.596], [2.794, 6.618, 10.12], [0.788, 2.083, 12.17], [3.734, 0.29, 10.397], [0.05, 9.358, 8.897], [6.188, 3.353, 9.354], [2.673, 0.243, 12.94], [5.224, 3.111, 17.479], [6.96, 5.982, 15.146], [6.69, 4.342, 6.807], [7.545, 0.778, 5.183], [4.416, 7.71, 5.912], [2.776, 3.269, 6.186], [5.832, 10.028, 14.02], [5.593, 3.934, 7.949], [2.401, 5.958, 5.628], [9.656, 5.201, 7.458], [9.346, 6.672, 6.847], [3.338, 8.612, 11.496], [8.824, 0.057, 5.911], [3.792, 4.423, 13.266], [2.066, 7.836, 10.914], [1.044, 8.504, 9.849], [1.202, 10.078, 6.004], [2.55, 5.073, 8.084], [4.798, 6.534, 8.228], [9.744, 6.422, 11.041], [1.163, 4.453, 11.04], [6.364, 1.635, 5.94], [8.734, 8.955, 11.345], [6.475, 1.238, 7.522], [6.357, 4.921, 11.899], [3.366, 1.736, 6.293], [7.773, 1.135, 8.505], [0.888, 9.844, 7.594], [6.675, 5.834, 19.071], [8.456, 7.984, 7.172], [6.737, 3.186, 5.695], [5.013, 2.384, 9.861], [7.564, 0.124, 9.732], [1.851, 8.677, 5.41], [4.508, 2.962, 19.376], [4.624, 1.87, 23.132], [7.474, 5.946, 12.455], [8.421, 2.692, 19.576], [1.091, 8.221, 19.145], [2.872, 0.722, 23.556], [3.272, 1.051, 16.197], [5.462, 6.857, 19.1], [2.87, 9.788, 22.029], [6.376, 9.786, 22.027], [2.575, 5.251, 13.871], [4.623, 3.123, 21.55], [6.401, 9.406, 19.897], [6.375, 8.413, 23.497], [9.873, 8.412, 23.508], [8.134, 8.375, 21.546], [9.722, 7.838, 18.007], [2.871, 5.974, 23.557], [7.851, 9.896, 17.585], [4.623, 0.398, 21.741], [9.871, 4.532, 22.033], [8.123, 5.651, 21.737], [6.374, 0.721, 23.555], [0.012, 10.022, 14.017], [8.271, 8.767, 19.268], [4.623, 7.121, 23.129], [1.086, 5.283, 15.164], [1.115, 8.375, 21.546], [8.125, 3.125, 21.548], [7.336, 9.318, 14.143], [10.036, 9.519, 19.914], [4.698, 9.8, 17.777], [1.122, 0.402, 21.74], [2.87, 4.534, 22.035], [4.622, 5.648, 21.742], [1.174, 0.879, 19.14], [0.878, 6.149, 18.906], [6.374, 3.163, 23.503], [2.925, 1.826, 19.143], [8.125, 0.402, 21.737], [0.615, 1.913, 17.408], [1.519, 6.655, 16.346], [1.122, 3.124, 21.553], [2.869, 8.414, 23.497], [6.373, 5.973, 23.556], [8.125, 1.868, 23.131], [6.373, 4.535, 22.032], [5.827, 4.778, 16.233], [4.624, 8.373, 21.546], [6.372, 4.463, 19.917], [2.974, 7.588, 18.511], [4.543, 8.6, 19.438], [4.831, 9.254, 15.031], [9.931, 1.59, 19.827], [9.424, 4.41, 19.615], [8.124, 7.121, 23.128], [4.84, 5.284, 12.368], [9.869, 3.161, 23.507], [8.172, 4.932, 14.072], [9.643, 2.575, 15.951], [1.12, 7.122, 23.13], [1.007, 1.99, 14.918], [9.87, 5.969, 23.558], [9.873, 9.783, 22.031], [9.873, 0.718, 23.558], [1.12, 5.649, 21.742], [2.72, 5.637, 17.86], [9.847, 4.591, 16.438], [2.706, 9.627, 19.971], [9.55, 5.784, 18.149], [2.873, 3.163, 23.508], [1.122, 1.868, 23.135], [9.706, 7.644, 12.558], [9.431, 3.2, 13.956], [6.579, 1.168, 17.34], [7.236, 3.38, 15.329], [1.321, 9.792, 17.834], [4.71, 3.734, 14.47], [9.509, 2.554, 12.3], [8.278, 2.366, 17.562], [7.236, 5.242, 17.663], [6.386, 4.622, 10.33], [8.568, 0.941, 15.492], [3.28, 9.569, 16.36], [1.213, 7.613, 12.295], [2.026, 2.261, 16.362], [1.16, 0.862, 13.532], [3.34, 4.56, 19.497], [4.314, 5.851, 16.75], [8.964, 9.549, 15.369], [6.819, 3.564, 12.752], [6.45, 1.695, 19.338], [6.138, 2.701, 14.122], [2.127, 4.022, 16.528]]}, "run_times": ["melt and quench of 2 cells with the learned potential PET-MAD, 64 runs (166 atoms): 2,505 to 5,119 s each on 4 vCPUs (AMD EPYC, Intel Xeon).", "r²SCAN relaxation, 127 runs (166 atoms): 404 to 3,787 s each on 16 vCPUs (AMD EPYC, Intel Xeon).", "HSE06 single point, 4 runs (166 atoms): 652 to 1,815 s each on 16 vCPUs (AMD EPYC, Intel Xeon)."]}